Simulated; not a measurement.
{"formula": "ZnFe2O4", "space_group": "Fd-3m", "property": "the elastic constants, and the bulk, shear and Young's moduli", "method": {"name": "small strains, starting from the crystal as relaxed in RPBE", "program": "our DFT code", "run_in": "RPBE", "as_run": ["Our DFT code strained the relaxed crystal, in RPBE."], "in_general": "The cell is strained slightly along each independent direction, its atoms are relaxed, and the elastic constants are read from the stresses, in the ground state's own method and magnetic order. The moduli are Hill's means for a dense polycrystal at 0 K. They say how a perfect crystal gives at first, and nothing of when it yields or breaks. Our DFT code, VASP or ABINIT gives the forces and stresses, and our own scripts fit the constants to them. Outside our DFT code they also relax the atoms, and they correct VASP's stress for its cutoff."}, "notes": ["Our DFT code strained the relaxed crystal, in RPBE."], "structure": {"origin_choice": 2, "cell": {"a": 8.59}, "sites": [["Zn", "8a", 0.125, 0.125, 0.125], ["Fe", "16d", 0.5, 0.5, 0.5], ["O", "32e", 0.2609, 0.2609, 0.2609]], "relaxed_in": "RPBE", "starting_structure": "a measured one from the Crystallography Open Database"}, "values": {"bulk_modulus_in_GPa": 143, "shear_modulus_in_GPa": 57, "Young's_modulus_in_GPa": 152}, "notes_on_the_results": {"notes": ["Elastic constants in GPa (atoms relaxed under strains of about 1%, averaged over magnetic domains): C₁₁ = 194, C₁₂ = 117, C₄₄ = 75.0.", "A polycrystal, by Hill's mean: bulk modulus 143 GPa, shear modulus 57.3 GPa, Young's modulus 152 GPa, Poisson's ratio 0.32."]}, "run_times": {"this_calculation": ["Our DFT code, RPBE relaxation in a fixed cell for the elastic constants, 5 runs (28 atoms, 245 k-points, spin-polarised): from 81 s (1 step) to 11 min (6 steps) on 16 vCPUs, summing to 31 min."]}}